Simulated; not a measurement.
{"formula": "V6IrAs", "space_group": "Pm-3", "property": "Mössbauer parameters", "of": {"nucleus": "193Ir"}, "method": {"name": "r²SCAN", "program": "dft", "known_error": "In our tests its isomer shifts missed 7 measured ones by 0.12 mm/s on average, of a range of 2.5, but none was in an alloy."}, "notes": ["The parameters are for atoms at rest. They are calculated with harder PAW data than usual. Velocities are for the γ ray of 73 keV.", "The isomer shift is against Ir metal, from the density at the nucleus by a straight line that is fitted to the measured shifts of 7 sites. So few sites make the known error itself unsure, and five of them are complex ions, which we calculated in salts of our own choice.", "The values leave out spin–orbit coupling."], "values": {"sites": {"Ir": {"isomer_shift_mm_per_s": 2.35, "quadrupole_splitting_mm_per_s": 0}}}, "structure": {"cell": {"a": 4.744}, "sites": [["V", "6f", 0.249, 0, 0.5], ["Ir", "1a", 0, 0, 0], ["As", "1b", 0.5, 0.5, 0.5]], "relaxed_in": "r²SCAN", "starting_structure": "a calculated one, made by putting other elements into a structure from the Materials Project or the Crystallography Open Database and relaxing it with the learned potential PET-OMat"}, "ground_state": {"method": "r²SCAN", "program": "dft", "energy_above_hull_meV_per_atom": 56, "magnetic_order": "none"}, "notes_on_the_results": {"notes": ["By Löwdin's projections, Ir's d orbitals hold 7.84 electrons. These counts move charge from anions to cations, so they compare only between sites with like neighbours, and to about 0.03 electron."]}, "run_times": {"this_property": ["r²SCAN single point with electric field gradients (8 atoms, 3,456 k-points, 800 eV cutoff): 19 s on 16 vCPUs (AMD EPYC).", "r²SCAN single point with electric field gradients (8 atoms, 2,000 k-points, 800 eV cutoff): 37 s on 4 vCPUs (AMD EPYC).", "r²SCAN single point (8 atoms, 864 k-points): 15 s on 4 vCPUs (AMD EPYC).", "Together these used 8.5 vCPU-minutes."]}}